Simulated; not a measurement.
{"formula": "Ba2NiUO6", "space_group": "Fm-3m", "property": "refractive index and optical absorption", "method": {"name": "r²SCAN+U by independent particles, moved to HSE06's gap, without excitons, local fields, phonons or spin–orbit coupling", "program": "dft", "known_error": "We have no test on magnets, and in our tests on 54 other crystals with direct gaps over 1.2 eV, it missed the refractive index measured below the gap by 3% on average."}, "notes": ["Spin–orbit coupling, which is left out, narrows the band gap by an estimated 0.24 eV, and may move the onsets by as much.", "The onsets share the error of HSE06's gap. In our tests on 44 magnetic insulators of 3d metals, HSE06 missed the measured gap, mostly an edge of absorption, by 0.7 eV on average, and was usually too wide.", "The remaining notes are on the crystal's structure and ground state.", "In our tests on oxides of divalent Mn or Ni, the gap in r²SCAN with a U was mostly too narrow, by up to 1.8 eV.", "With spin–orbit coupling a gap in r²SCAN+U is usually too narrow, so it needn't be nearer the real one than the gap without.", "r²SCAN+U can choose the wrong magnetic order, or give one to a crystal that really has none."], "caution": "The crystal's structure or ground state is in some doubt; see the notes after the results.", "structure": {"cell": {"a": 8.353}, "sites": [["Ba", "8c", 0.25, 0.25, 0.25], ["Ni", "4a", 0, 0, 0], ["U", "4b", 0.5, 0.5, 0.5], ["O", "24e", 0.2508, 0, 0]], "relaxed_in": "r²SCAN+U (U = 2.4 eV on Ni and 1 eV on uranium)", "starting_structure": "a calculated one from the Materials Project"}, "values": {"refractive_index_at_long_wavelengths": 2.11, "electronic_permittivity": 4.44, "refractive_index_at_589_nm": 2.17, "abbe_number": 26, "onset_of_direct_absorption_at_1_per_μm_eV": 4.1, "onset_above_band_gap_eV": 0.87, "onset_of_direct_absorption_at_10_per_μm_eV": 4.72, "direct_absorption_at_589_nm_per_μm": 0, "efficiency_of_an_ideal_solar_cell_0.5_μm_thick_by_direct_absorption_percent": 0.0}, "ground_state": {"method": "r²SCAN+U", "program": "dft", "energy_above_hull_meV_per_atom": 0, "magnetic_order": "ferromagnetic", "kind_of_order_is_decided_in_this_method": false}, "notes_on_the_results": {"notes": ["Every transition is moved up by 1.31 eV, which makes the least direct gap 3.24 eV, as in HSE06. That is also its band gap.", "The transition across r²SCAN+U's least direct gap, at L, is forbidden or nearly so: its Kane energy 2|p|²/m is under 0.01 eV. No transition at that point up to 3.0 eV higher has a mean Kane energy of 1 eV.", "Direct absorption that is under 1 per μm, but can still matter in a thick piece, begins at the least direct gap of 3.24 eV.", "Up to 10 eV, the mean ε₂, smoothed, has peaks of 5.2 at 5.3 eV and 3.9 at 7.1 eV.", "In a magnet one shift for all transitions is crude, and those within an ion's own shell, which colour many such crystals, are missing. If p, d or f levels of uranium form a band edge, spin–orbit coupling mixes them, which can brighten a weak or forbidden transition, though not one that parity forbids. r²SCAN+U misplaces the f levels of uranium, so the transitions from or to them are unreliable.", "The remaining notes are on the crystal's structure and ground state.", "The magnetic order is undecided, since the lowest states are too close to rank with confidence."]}, "run_times": {"this_property": ["HSE06 single point with band energies (10 atoms, 4×4×4 k-mesh, bands at 1 k-point, spin-polarised): 34 s on 16 vCPUs (AMD EPYC).", "r²SCAN+U single point with independent-particle optics, 2 runs (10 atoms, 432 k-points, spin-polarised): 27 s (1 k-point for the optics, 43 empty bands) and 4.1 min (59 empty bands) on 4 vCPUs (AMD EPYC).", "Together these used 27 vCPU-minutes."]}}